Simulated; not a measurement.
{"formula": "CaPt6Ga12", "space_group": "R-3m", "property": "electric field gradients and quadrupole couplings", "method": {"name": "r²SCAN", "program": "dft", "known_error": "These runs use's own PAW data, which differ from the ground state's."}, "notes": ["The gradients are for atoms at rest. Vzz is the tensor's principal value of largest size. A coupling is the size of eQVzz/h, for the isotope's tabulated quadrupole moment Q (Stone, IAEA, INDC(NDS)-0833, 2021). A site's number counts its element's sites in the structure's order.", "Spin–orbit coupling is left out, which can move the gradients at and beside Pt. In our tests it moved some heavy elements' by next to nothing, and Bi's in Bi₂Se₃ by over half.", "We haven't compared a gradient at Pt with measurement, so the known error doesn't cover it."], "caution": "Some of these results are doubtful; see the notes after them.", "values": {"sites": {"Ca": {"Vzz_1e21_V_per_m2": -2.49, "asymmetry": 0.0, "isotope": "43Ca", "quadrupole_coupling_size_MHz": 2.45, "highest_NQR_line_MHz": 0.526}, "Pt": {"Vzz_1e21_V_per_m2": -5.01, "asymmetry": 0.43, "Vzz_axis": "along c"}, "Ga1": {"Vzz_1e21_V_per_m2": -6.57, "asymmetry": 0.71, "isotope": "69Ga", "quadrupole_coupling_size_MHz": 27.2, "highest_NQR_line_MHz": 14.7}, "Ga2": {"Vzz_1e21_V_per_m2": 5.8, "asymmetry": 0.36, "isotope": "69Ga", "quadrupole_coupling_size_MHz": 24.0, "highest_NQR_line_MHz": 12.2}}}, "structure": {"cell": {"a": 11.336, "c": 8.732}, "sites": [["Ca", "3a", 0, 0, 0], ["Pt", "18h", 0.1428, 0.8572, 0.5726], ["Ga", "18g", 0.3886, 0, 0.5], ["Ga", "18h", 0.0845, 0.9155, 0.3107]], "relaxed_in": "r²SCAN", "starting_structure": "a calculated one from the Alexandria database"}, "ground_state": {"method": "r²SCAN", "program": "dft", "energy_above_hull_meV_per_atom": 71, "magnetic_order": "none"}, "notes_on_the_results": {"notes": ["By Löwdin's projections in the DFT code, Pt's d orbitals hold 8.96 electrons, and dxy + dx²−y² − (dxz + dyz)/2 − dz² is 0.00, with z along the axis of Vzz. These counts move charge from anions to cations, so they compare only between sites with like neighbours, and to about 0.03 electron. A positive imbalance makes Vzz more positive, but uneven p orbitals, which aren't counted, often outweigh it.", "The gradient at Pt is what is left of large parts that cancel.", "At Ca, Ga1 and Ga2, a coarser mesh of k-points may change the gradient by up to a quarter, or by 0.04 × 10²¹ V/m² where it is small."]}, "run_times": {"this_property": ["r²SCAN single point with electric field gradients (19 atoms, 9×9×9 k-mesh): 2.1 min on 4 vCPUs (Intel Xeon).", "r²SCAN single point with electric field gradients on a coarser k-mesh as a check (19 atoms, 7×7×7 k-mesh): 80 s on 4 vCPUs (Intel Xeon).", "r²SCAN single point (19 atoms, 7×7×7 k-mesh): 10 s on 16 vCPUs (AMD EPYC).", "Together these used 17 vCPU-minutes."]}}